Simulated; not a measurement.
{"material": "amorphous Be₁O₀.₆₁N₀.₂₆ on 4H-SiC", "family": "amorphous insulators on GaN and silicon carbide", "design": {"channel": "4H-SiC", "host": "Be", "guest": null, "share": 0.5, "nitrogen": 0.3}, "what": "one periodic stack of amorphous Be₁O₀.₆₁N₀.₂₆ and 4H-SiC(0001), with two interfaces", "formula": "Be81C120H24N24O57Si120", "method": "Quenched from the melt with the learned potential PET-MAD, and partly relaxed in r²SCAN with the channel's inner planes held. The barriers use this stack's line-up, HSE06 edges for the channel, and dielectric-dependent PBE0 edges for the vibrating glass. The channel is two mirrored halves, whose backs are capped with hydrogen and face each other across a gap.", "check_against_measurements": {"summary": "Barriers for holes were compared with 18 photoemission values from three groups, mostly of simple oxides on GaN. A change of insulator within one group's values was 0.63 eV off, against 1.03 eV for predicting no change, but among the metal oxides alone it was hardly better than predicting no change. Barriers for electrons failed the same check (1.6 eV off, no better than no change), and oxynitrides, the interface's own dipole and the other properties are unchecked.", "properties": {"barrier for holes": {"bar": "missed, with an error in a change of 0.63 eV, where 0.5 was allowed and predicting no change gives 1.03", "least_change_taken_as_resolved": "0.65 eV"}}, "failed": {"barrier for electrons": "an error in a change of 1.63 eV, against a bar of 0.50 and 1.60 for predicting no change"}}, "known_limit": "Against 12 measured cases on GaN and SiC, ten of this method's conduction edges were within about 0.8 eV, as often high as low. MgO's was about 3 eV too low, and that of an oxide of Al and Ti 1.5 eV too high. So a change in the barrier for electrons between insulators was no better than predicting none.", "caveats": ["By our own rule, a cell is partly crystallised if its cations' strongest Bragg peak is over half a perfect crystal's. Glassy ones have 0.15 to 0.4 of it, and some lie between.", "The hybrid's gaps of these glasses can miss those of real films by about 2 eV either way. Silica's is 9.9 eV against a measured 8.9 (Afanas'ev and Stesmans, 2000), and MgO's barriers on GaN are 2.3 eV for holes and 0.1 for electrons, against a measured 1.2 and 2.8 (Supardan and colleagues, 2019)."], "quench_ps": 15.0, "partly_crystallised": false, "strongest_bragg_peak_of_the_cations": 0.268, "barriers_ev": {"electrons": 1.722, "holes": 1.725}, "r2scan_gap_at_one_k_point_ev": 2.858, "largest_force_left_ev_angstrom": 0.08, "structure_from_learned_potential": {"lattice_angstrom": [[9.228, 5.328, 0.0], [-9.228, 5.328, 0.0], [0.0, 0.0, 43.585]], "sites_fractional": [["Si", 0.0041, 0.4988, 0.6288], ["Si", 0.1655, 0.8387, 0.6304], ["Si", 0.9954, 0.9958, 0.6277], ["Si", 0.1594, 0.3262, 0.6288], ["Si", 0.334, 0.6696, 0.6274], ["Si", 0.3293, 0.167, 0.6303], ["Si", 0.4996, 0.4978, 0.6294], ["Si", 0.6635, 0.8302, 0.629], ["Si", 0.4987, 0.0006, 0.6288], ["Si", 0.6708, 0.3365, 0.6306], ["Si", 0.8293, 0.6667, 0.629], ["Si", 0.8316, 0.1634, 0.6277], ["C", 0.1662, 0.67, 0.6152], ["C", 0.3325, 0.0017, 0.6153], ["C", 0.1635, 0.1639, 0.6141], ["C", 0.3298, 0.4972, 0.616], ["C", 0.4994, 0.8346, 0.6138], ["C", 0.4996, 0.3316, 0.6156], ["C", 0.6625, 0.6643, 0.6139], ["C", 0.8302, 0.9966, 0.6138], ["C", 0.6651, 0.1671, 0.6148], ["C", 0.8363, 0.5015, 0.6152], ["C", 0.9981, 0.8315, 0.6143], ["C", 0.9981, 0.3315, 0.6136], ["Si", 0.1662, 0.6676, 0.5713], ["Si", 0.3332, 0.0005, 0.5715], ["Si", 0.1663, 0.1662, 0.5709], ["Si", 0.3328, 0.4992, 0.5715], ["Si", 0.5002, 0.8338, 0.5708], ["Si", 0.5002, 0.3329, 0.5717], ["Si", 0.6658, 0.6661, 0.571], ["Si", 0.8327, 0.9991, 0.5708], ["Si", 0.666, 0.167, 0.5713], ["Si", 0.8338, 0.5001, 0.5715], ["Si", 0.9998, 0.8329, 0.5711], ["Si", 0.9996, 0.333, 0.5707], ["C", 0.1667, 0.5, 0.5567], ["C", 0.3333, 0.8333, 0.5567], ["C", 0.1667, 1.0, 0.5567], ["C", 0.3333, 0.3333, 0.5567], ["C", 0.5, 0.6667, 0.5567], ["C", 0.5, 0.1667, 0.5567], ["C", 0.6667, 0.5, 0.5567], ["C", 0.8333, 0.8333, 0.5567], ["C", 0.6667, 1.0, 0.5567], ["C", 0.8333, 0.3333, 0.5567], ["C", 0.0, 0.6667, 0.5567], ["C", 0.0, 0.1667, 0.5567], ["Si", 0.1667, 0.5, 0.5132], ["Si", 0.3333, 0.8333, 0.5132], ["Si", 0.1667, 1.0, 0.5132], ["Si", 0.3333, 0.3333, 0.5132], ["Si", 0.5, 0.6667, 0.5132], ["Si", 0.5, 0.1667, 0.5132], ["Si", 0.6667, 0.5, 0.5132], ["Si", 0.8333, 0.8333, 0.5132], ["Si", 0.6667, 1.0, 0.5132], ["Si", 0.8333, 0.3333, 0.5132], ["Si", 0.0, 0.6667, 0.5132], ["Si", 0.0, 0.1667, 0.5132], ["C", 0.1667, 0.6667, 0.4987], ["C", 0.3333, 0.0, 0.4987], ["C", 0.1667, 0.1667, 0.4987], ["C", 0.3333, 0.5, 0.4987], ["C", 0.5, 0.8333, 0.4987], ["C", 0.5, 0.3333, 0.4987], ["C", 0.6667, 0.6667, 0.4987], ["C", 0.8333, 0.0, 0.4987], ["C", 0.6667, 0.1667, 0.4987], ["C", 0.8333, 0.5, 0.4987], ["C", 0.0, 0.8333, 0.4987], ["C", 0.0, 0.3333, 0.4987], ["Si", 0.1667, 0.6667, 0.4554], ["Si", 0.3333, 0.0, 0.4554], ["Si", 0.1667, 0.1667, 0.4554], ["Si", 0.3333, 0.5, 0.4554], ["Si", 0.5, 0.8333, 0.4554], ["Si", 0.5, 0.3333, 0.4554], ["Si", 0.6667, 0.6667, 0.4554], ["Si", 0.8333, 0.0, 0.4554], ["Si", 0.6667, 0.1667, 0.4554], ["Si", 0.8333, 0.5, 0.4554], ["Si", 0.0, 0.8333, 0.4554], ["Si", 0.0, 0.3333, 0.4554], ["C", 1.0, 0.5, 0.4411], ["C", 0.1667, 0.8333, 0.4411], ["C", 0.0, 0.0, 0.4411], ["C", 0.1667, 0.3333, 0.4411], ["C", 0.3333, 0.6667, 0.4411], ["C", 0.3333, 0.1667, 0.4411], ["C", 0.5, 0.5, 0.4411], ["C", 0.6667, 0.8333, 0.4411], ["C", 0.5, 1.0, 0.4411], ["C", 0.6667, 0.3333, 0.4411], ["C", 0.8333, 0.6667, 0.4411], ["C", 0.8333, 0.1667, 0.4411], ["Si", 1.0, 0.5, 0.3977], ["Si", 0.1667, 0.8333, 0.3977], ["Si", 0.0, 0.0, 0.3977], ["Si", 0.1667, 0.3333, 0.3977], ["Si", 0.3333, 0.6667, 0.3977], ["Si", 0.3333, 0.1667, 0.3977], ["Si", 0.5, 0.5, 0.3977], ["Si", 0.6667, 0.8333, 0.3977], ["Si", 0.5, 1.0, 0.3977], ["Si", 0.6667, 0.3333, 0.3977], ["Si", 0.8333, 0.6667, 0.3977], ["Si", 0.8333, 0.1667, 0.3977], ["C", 0.1667, 0.6667, 0.3832], ["C", 0.3333, 0.0, 0.3832], ["C", 0.1667, 0.1667, 0.3832], ["C", 0.3333, 0.5, 0.3832], ["C", 0.5, 0.8333, 0.3832], ["C", 0.5, 0.3333, 0.3832], ["C", 0.6667, 0.6667, 0.3832], ["C", 0.8333, 0.0, 0.3832], ["C", 0.6667, 0.1667, 0.3832], ["C", 0.8333, 0.5, 0.3832], ["C", 0.0, 0.8333, 0.3832], ["C", 0.0, 0.3333, 0.3832], ["H", 0.1667, 0.6667, 0.3587], ["H", 0.3333, 0.0, 0.3587], ["H", 0.1667, 0.1667, 0.3587], ["H", 0.3333, 0.5, 0.3587], ["H", 0.5, 0.8333, 0.3587], ["H", 0.5, 0.3333, 0.3587], ["H", 0.6667, 0.6667, 0.3587], ["H", 0.8333, 0.0, 0.3587], ["H", 0.6667, 0.1667, 0.3587], ["H", 0.8333, 0.5, 0.3587], ["H", 0.0, 0.8333, 0.3587], ["H", 0.0, 0.3333, 0.3587], ["Si", 0.9979, 0.506, 0.0014], ["Si", 0.165, 0.8408, 0.0012], ["Si", 0.9985, 0.003, 0.0007], ["Si", 0.1726, 0.3374, 0.998], ["Si", 0.332, 0.6761, 0.9988], ["Si", 0.3392, 0.1756, 0.9985], ["Si", 0.51, 0.5105, 0.0003], ["Si", 0.6703, 0.8494, 0.0003], ["Si", 0.5038, 0.0121, 0.9981], ["Si", 0.6669, 0.3397, 0.0005], ["Si", 0.8364, 0.6746, 0.0002], ["Si", 0.8369, 0.181, 0.001], ["C", 0.1662, 0.6726, 0.0145], ["C", 0.3358, 0.0069, 0.0135], ["C", 0.1687, 0.1705, 0.0133], ["C", 0.3373, 0.508, 0.0118], ["C", 0.4998, 0.8412, 0.0133], ["C", 0.5022, 0.3407, 0.0151], ["C", 0.6713, 0.68, 0.0142], ["C", 0.8369, 0.012, 0.0147], ["C", 0.6687, 0.1744, 0.015], ["C", 0.8325, 0.5056, 0.0152], ["C", 0.0004, 0.8394, 0.0156], ["C", 0.0077, 0.3423, 0.0139], ["Si", 0.1667, 0.6676, 0.0579], ["Si", 0.3341, 0.0016, 0.0573], ["Si", 0.1672, 0.1673, 0.0573], ["Si", 0.3338, 0.5013, 0.057], ["Si", 0.4996, 0.8346, 0.0573], ["Si", 0.5003, 0.3342, 0.0579], ["Si", 0.6674, 0.669, 0.0577], ["Si", 0.8339, 0.002, 0.058], ["Si", 0.6666, 0.1676, 0.058], ["Si", 0.8328, 0.5007, 0.0581], ["Si", 0.0, 0.8343, 0.0583], ["Si", 0.0017, 0.3346, 0.0577], ["C", 0.1667, 0.5, 0.0721], ["C", 0.3333, 0.8333, 0.0721], ["C", 0.1667, 1.0, 0.0721], ["C", 0.3333, 0.3333, 0.0721], ["C", 0.5, 0.6667, 0.0721], ["C", 0.5, 0.1667, 0.0721], ["C", 0.6667, 0.5, 0.0721], ["C", 0.8333, 0.8333, 0.0721], ["C", 0.6667, 1.0, 0.0721], ["C", 0.8333, 0.3333, 0.0721], ["C", 0.0, 0.6667, 0.0721], ["C", 0.0, 0.1667, 0.0721], ["Si", 0.1667, 0.5, 0.1155], ["Si", 0.3333, 0.8333, 0.1155], ["Si", 0.1667, 1.0, 0.1155], ["Si", 0.3333, 0.3333, 0.1155], ["Si", 0.5, 0.6667, 0.1155], ["Si", 0.5, 0.1667, 0.1155], ["Si", 0.6667, 0.5, 0.1155], ["Si", 0.8333, 0.8333, 0.1155], ["Si", 0.6667, 1.0, 0.1155], ["Si", 0.8333, 0.3333, 0.1155], ["Si", 0.0, 0.6667, 0.1155], ["Si", 0.0, 0.1667, 0.1155], ["C", 0.1667, 0.6667, 0.13], ["C", 0.3333, 0.0, 0.13], ["C", 0.1667, 0.1667, 0.13], ["C", 0.3333, 0.5, 0.13], ["C", 0.5, 0.8333, 0.13], ["C", 0.5, 0.3333, 0.13], ["C", 0.6667, 0.6667, 0.13], ["C", 0.8333, 0.0, 0.13], ["C", 0.6667, 0.1667, 0.13], ["C", 0.8333, 0.5, 0.13], ["C", 0.0, 0.8333, 0.13], ["C", 0.0, 0.3333, 0.13], ["Si", 0.1667, 0.6667, 0.1733], ["Si", 0.3333, 0.0, 0.1733], ["Si", 0.1667, 0.1667, 0.1733], ["Si", 0.3333, 0.5, 0.1733], ["Si", 0.5, 0.8333, 0.1733], ["Si", 0.5, 0.3333, 0.1733], ["Si", 0.6667, 0.6667, 0.1733], ["Si", 0.8333, 0.0, 0.1733], ["Si", 0.6667, 0.1667, 0.1733], ["Si", 0.8333, 0.5, 0.1733], ["Si", 0.0, 0.8333, 0.1733], ["Si", 0.0, 0.3333, 0.1733], ["C", 1.0, 0.5, 0.1876], ["C", 0.1667, 0.8333, 0.1876], ["C", 0.0, 0.0, 0.1876], ["C", 0.1667, 0.3333, 0.1876], ["C", 0.3333, 0.6667, 0.1876], ["C", 0.3333, 0.1667, 0.1876], ["C", 0.5, 0.5, 0.1876], ["C", 0.6667, 0.8333, 0.1876], ["C", 0.5, 1.0, 0.1876], ["C", 0.6667, 0.3333, 0.1876], ["C", 0.8333, 0.6667, 0.1876], ["C", 0.8333, 0.1667, 0.1876], ["Si", 1.0, 0.5, 0.2311], ["Si", 0.1667, 0.8333, 0.2311], ["Si", 0.0, 0.0, 0.2311], ["Si", 0.1667, 0.3333, 0.2311], ["Si", 0.3333, 0.6667, 0.2311], ["Si", 0.3333, 0.1667, 0.2311], ["Si", 0.5, 0.5, 0.2311], ["Si", 0.6667, 0.8333, 0.2311], ["Si", 0.5, 1.0, 0.2311], ["Si", 0.6667, 0.3333, 0.2311], ["Si", 0.8333, 0.6667, 0.2311], ["Si", 0.8333, 0.1667, 0.2311], ["C", 0.1667, 0.6667, 0.2455], ["C", 0.3333, 0.0, 0.2455], ["C", 0.1667, 0.1667, 0.2455], ["C", 0.3333, 0.5, 0.2455], ["C", 0.5, 0.8333, 0.2455], ["C", 0.5, 0.3333, 0.2455], ["C", 0.6667, 0.6667, 0.2455], ["C", 0.8333, 0.0, 0.2455], ["C", 0.6667, 0.1667, 0.2455], ["C", 0.8333, 0.5, 0.2455], ["C", 0.0, 0.8333, 0.2455], ["C", 0.0, 0.3333, 0.2455], ["H", 0.1667, 0.6667, 0.2701], ["H", 0.3333, 0.0, 0.2701], ["H", 0.1667, 0.1667, 0.2701], ["H", 0.3333, 0.5, 0.2701], ["H", 0.5, 0.8333, 0.2701], ["H", 0.5, 0.3333, 0.2701], ["H", 0.6667, 0.6667, 0.2701], ["H", 0.8333, 0.0, 0.2701], ["H", 0.6667, 0.1667, 0.2701], ["H", 0.8333, 0.5, 0.2701], ["H", 0.0, 0.8333, 0.2701], ["H", 0.0, 0.3333, 0.2701], ["N", 0.8325, 0.6335, 0.7744], ["N", 0.3588, 0.2602, 0.8617], ["Be", 0.4658, 0.7835, 0.7829], ["N", 0.1707, 0.1886, 0.9079], ["O", 0.5928, 0.8057, 0.7607], ["Be", 0.2068, 0.7441, 0.9464], ["Be", 0.8667, 0.6887, 0.7348], ["N", 0.3112, 0.1689, 0.6703], ["O", 0.5232, 0.4026, 0.9127], ["N", 0.8596, 0.5335, 0.7182], ["O", 0.2074, 0.3733, 0.7566], ["Be", 0.8703, 0.1897, 0.8998], ["Be", 0.4468, 0.4121, 0.8406], ["N", 0.0044, 0.8541, 0.9078], ["O", 0.3686, 0.7097, 0.863], ["Be", 0.3441, 0.5475, 0.8751], ["Be", 0.9424, 0.8281, 0.6832], ["Be", 0.3851, 0.1759, 0.7333], ["Be", 0.4982, 0.0151, 0.7053], ["Be", 0.1929, 0.5949, 0.683], ["Be", 0.5989, 0.6743, 0.7509], ["O", 0.8229, 0.386, 0.7732], ["Be", 0.9896, 0.2985, 0.6811], ["Be", 0.3591, 0.4742, 0.7835], ["N", 0.6985, 0.3484, 0.6699], ["Be", 0.9666, 0.1979, 0.8349], ["Be", 0.5611, 0.914, 0.9438], ["Be", 0.8765, 0.5537, 0.9453], ["N", 0.4136, 0.1065, 0.9031], ["Be", 0.8414, 0.9848, 0.9455], ["Be", 0.3285, 0.731, 0.7303], ["O", 0.2209, 0.8704, 0.8637], ["Be", 0.1586, 0.9228, 0.835], ["O", 0.1683, 0.8616, 0.6683], ["O", 0.1466, 0.832, 0.9633], ["O", 0.8955, 0.2531, 0.8606], ["O", 0.3477, 0.0095, 0.7194], ["Be", 0.634, 0.8977, 0.7317], ["O", 0.6587, 0.1662, 0.7133], ["O", 0.0817, 0.5606, 0.8642], ["Be", 0.7784, 0.2932, 0.8436], ["N", 0.3289, 0.6101, 0.8005], ["N", 0.0274, 0.3723, 0.912], ["Be", 0.414, 0.091, 0.9406], ["Be", 0.0893, 0.2818, 0.7815], ["O", 0.6673, 0.6927, 0.9139], ["O", 0.9288, 0.84, 0.7187], ["Be", 0.4961, 0.824, 0.6779], ["Be", 0.4071, 0.7185, 0.8286], ["O", 0.8559, 0.473, 0.8305], ["O", 0.3399, 0.6859, 0.6657], ["N", 0.8431, 0.6763, 0.9609], ["O", 0.5082, 0.4923, 0.6676], ["Be", 0.1809, 0.3741, 0.9218], ["Be", 0.141, 0.1545, 0.6812], ["Be", 0.6541, 0.6626, 0.6827], ["Be", 0.9602, 0.356, 0.9451], ["N", 0.9954, 0.8561, 0.822], ["N", 0.8531, 0.0223, 0.9099], ["Be", 0.7799, 0.9928, 0.6812], ["O", 0.9757, 0.9795, 0.9628], ["N", 0.1822, 0.5872, 0.7196], ["O", 0.3247, 0.7971, 0.7628], ["Be", 0.8103, 0.1706, 0.7308], ["O", 0.6823, 0.8861, 0.9625], ["Be", 0.9822, 0.9995, 0.8257], ["Be", 0.5855, 0.2832, 0.8304], ["O", 0.177, 0.3222, 0.9599], ["O", 0.6616, 0.3334, 0.9621], ["Be", 0.214, 0.4278, 0.8238], ["O", 0.3196, 0.366, 0.8128], ["Be", 0.265, 0.1995, 0.8297], ["Be", 0.8658, 0.0734, 0.7832], ["O", 0.3418, 0.5324, 0.9121], ["Be", 0.1972, 0.255, 0.8714], ["Be", 0.137, 0.4265, 0.7322], ["O", 0.9918, 0.9892, 0.6662], ["O", 0.7793, 0.1299, 0.7658], ["O", 0.6289, 0.6301, 0.7195], ["N", 0.8186, 0.6721, 0.6682], ["O", 0.97, 0.3269, 0.718], ["O", 0.262, 0.0621, 0.8158], ["Be", 0.504, 0.3038, 0.8843], ["Be", 0.8042, 0.525, 0.6836], ["O", 0.7938, 0.0031, 0.7182], ["Be", 0.8136, 0.4928, 0.7527], ["N", 0.1933, 0.7121, 0.9113], ["Be", 0.9937, 0.4988, 0.7152], ["Be", 0.7591, 0.3765, 0.8987], ["N", 0.5056, 0.3259, 0.7189], ["O", 0.6903, 0.7197, 0.819], ["Be", 0.1596, 0.1893, 0.7475], ["Be", 0.513, 0.5421, 0.9041], ["N", 0.6516, 0.1866, 0.8168], ["Be", 0.6905, 0.873, 0.8273], ["Be", 0.0511, 0.3959, 0.8741], ["Be", 0.9895, 0.8329, 0.9458], ["O", 0.4984, 0.9879, 0.6673], ["N", 0.8332, 0.1601, 0.6672], ["N", 0.8733, 0.5372, 0.909], ["Be", 0.6868, 0.6385, 0.9454], ["N", 0.5218, 0.0336, 0.9584], ["Be", 0.841, 0.7426, 0.8327], ["Be", 0.3, 0.1637, 0.8939], ["Be", 0.7405, 0.2296, 0.7852], ["O", 0.8431, 0.0199, 0.8179], ["O", 0.5235, 0.001, 0.8658], ["N", 0.6541, 0.3192, 0.8679], ["N", 0.6523, 0.8261, 0.6688], ["Be", 0.0337, 0.5484, 0.904], ["O", 0.5421, 0.5131, 0.9632], ["O", 0.1365, 0.8847, 0.7676], ["Be", 0.3745, 0.9877, 0.8767], ["Be", 0.1339, 0.8262, 0.8982], ["Be", 0.57, 0.0272, 0.8301], ["Be", 0.6612, 0.5746, 0.7954], ["Be", 0.9457, 0.993, 0.7226], ["Be", 0.5842, 0.152, 0.8886], ["Be", 0.6808, 0.1922, 0.9483], ["O", 0.084, 0.1424, 0.8436], ["Be", 0.5117, 0.3582, 0.9472], ["Be", 0.8694, 0.6839, 0.896], ["O", 0.8382, 0.2073, 0.963], ["O", 0.4902, 0.5481, 0.8646], ["N", 0.3561, 0.1932, 0.9592], ["Be", 0.7217, 0.2102, 0.6791], ["O", 0.7826, 0.6482, 0.8626], ["O", 0.5237, 0.5275, 0.7692], ["O", 0.2018, 0.4098, 0.8612], ["Be", 0.9977, 0.7795, 0.7881], ["Be", 0.2735, 0.0079, 0.685], ["O", 0.5998, 0.4395, 0.8223], ["Be", 0.7326, 0.4866, 0.8496], ["O", 0.0218, 0.1195, 0.7722], ["Be", 0.2608, 0.8955, 0.7491], ["Be", 0.0206, 0.5626, 0.8334], ["Be", 0.6441, 0.3163, 0.7069], ["O", 0.5357, 0.8719, 0.8157], ["Be", 0.226, 0.2126, 0.9432], ["Be", 0.2229, 0.7082, 0.8743], ["O", 0.7218, 0.2143, 0.9121], ["Be", 0.2186, 0.6627, 0.7869], ["O", 0.132, 0.2972, 0.6669], ["O", 0.0509, 0.3299, 0.8106], ["Be", 0.4469, 0.3321, 0.6843], ["O", 0.5017, 0.8282, 0.9143], ["Be", 0.5184, 0.8496, 0.8786], ["Be", 0.0099, 0.0203, 0.9063], ["Be", 0.7265, 0.8574, 0.8994], ["O", 0.0729, 0.6317, 0.801], ["O", 0.0933, 0.1311, 0.7154], ["O", 0.4837, 0.8556, 0.7142], ["O", 0.0373, 0.4906, 0.6668], ["Be", 0.8901, 0.5221, 0.7949], ["O", 0.3154, 0.6939, 0.9612], ["O", 0.6596, 0.8368, 0.8651], ["Be", 0.2171, 0.0399, 0.7822], ["Be", 0.5457, 0.4737, 0.7348], ["Be", 0.35, 0.6834, 0.9235], ["O", 0.9789, 0.497, 0.9633], ["O", 0.2853, 0.1634, 0.7589], ["Be", 0.6415, 0.6782, 0.8561]]}, "structure_after_r2scan": {"lattice_angstrom": [[9.228, 5.328, 0.0], [-9.228, 5.328, 0.0], [0.0, 0.0, 43.585]], "sites_fractional": [["Si", 0.0048, 0.4968, 0.6291], ["Si", 0.1661, 0.8346, 0.6301], ["Si", 0.9947, 0.9918, 0.6276], ["Si", 0.1593, 0.3232, 0.6287], ["Si", 0.3336, 0.666, 0.6273], ["Si", 0.3285, 0.1626, 0.6299], ["Si", 0.4983, 0.4936, 0.6291], ["Si", 0.663, 0.8265, 0.6291], ["Si", 0.4979, 0.9965, 0.6287], ["Si", 0.671, 0.3335, 0.6309], ["Si", 0.8289, 0.6638, 0.6297], ["Si", 0.8316, 0.1599, 0.6278], ["C", 0.1665, 0.6668, 0.615], ["C", 0.3327, 0.9985, 0.6149], ["C", 0.1629, 0.1609, 0.614], ["C", 0.3295, 0.4942, 0.6158], ["C", 0.4992, 0.8315, 0.6138], ["C", 0.4995, 0.3285, 0.6154], ["C", 0.6622, 0.661, 0.614], ["C", 0.8302, 0.9936, 0.6137], ["C", 0.6648, 0.1639, 0.6149], ["C", 0.8364, 0.4991, 0.6156], ["C", 0.998, 0.8283, 0.6144], ["C", 0.998, 0.3293, 0.6138], ["Si", 0.1662, 0.6671, 0.5712], ["Si", 0.3333, 1.0, 0.5714], ["Si", 0.1659, 0.1656, 0.5709], ["Si", 0.3325, 0.4986, 0.5714], ["Si", 0.5001, 0.8333, 0.5708], ["Si", 0.5003, 0.3322, 0.5717], ["Si", 0.6658, 0.6656, 0.5711], ["Si", 0.8326, 0.9985, 0.5708], ["Si", 0.6659, 0.1664, 0.5714], ["Si", 0.834, 0.4999, 0.5717], ["Si", 0.9996, 0.8321, 0.5712], ["Si", 0.9995, 0.3326, 0.5708], ["C", 0.1667, 0.5, 0.5567], ["C", 0.3333, 0.8333, 0.5567], ["C", 0.1667, 1.0, 0.5567], ["C", 0.3333, 0.3333, 0.5567], ["C", 0.5, 0.6667, 0.5567], ["C", 0.5, 0.1667, 0.5567], ["C", 0.6667, 0.5, 0.5567], ["C", 0.8333, 0.8333, 0.5567], ["C", 0.6667, 1.0, 0.5567], ["C", 0.8333, 0.3333, 0.5567], ["C", 0.0, 0.6667, 0.5567], ["C", 0.0, 0.1667, 0.5567], ["Si", 0.1667, 0.5, 0.5132], ["Si", 0.3333, 0.8333, 0.5132], ["Si", 0.1667, 1.0, 0.5132], ["Si", 0.3333, 0.3333, 0.5132], ["Si", 0.5, 0.6667, 0.5132], ["Si", 0.5, 0.1667, 0.5132], ["Si", 0.6667, 0.5, 0.5132], ["Si", 0.8333, 0.8333, 0.5132], ["Si", 0.6667, 1.0, 0.5132], ["Si", 0.8333, 0.3333, 0.5132], ["Si", 0.0, 0.6667, 0.5132], ["Si", 0.0, 0.1667, 0.5132], ["C", 0.1667, 0.6667, 0.4987], ["C", 0.3333, 0.0, 0.4987], ["C", 0.1667, 0.1667, 0.4987], ["C", 0.3333, 0.5, 0.4987], ["C", 0.5, 0.8333, 0.4987], ["C", 0.5, 0.3333, 0.4987], ["C", 0.6667, 0.6667, 0.4987], ["C", 0.8333, 0.0, 0.4987], ["C", 0.6667, 0.1667, 0.4987], ["C", 0.8333, 0.5, 0.4987], ["C", 0.0, 0.8333, 0.4987], ["C", 0.0, 0.3333, 0.4987], ["Si", 0.1667, 0.6667, 0.4554], ["Si", 0.3333, 0.0, 0.4554], ["Si", 0.1667, 0.1667, 0.4554], ["Si", 0.3333, 0.5, 0.4554], ["Si", 0.5, 0.8333, 0.4554], ["Si", 0.5, 0.3333, 0.4554], ["Si", 0.6667, 0.6667, 0.4554], ["Si", 0.8333, 0.0, 0.4554], ["Si", 0.6667, 0.1667, 0.4554], ["Si", 0.8333, 0.5, 0.4554], ["Si", 0.0, 0.8333, 0.4554], ["Si", 0.0, 0.3333, 0.4554], ["C", 1.0, 0.5, 0.4411], ["C", 0.1667, 0.8333, 0.4411], ["C", 0.0, 0.0, 0.4411], ["C", 0.1667, 0.3333, 0.4411], ["C", 0.3333, 0.6667, 0.4411], ["C", 0.3333, 0.1667, 0.4411], ["C", 0.5, 0.5, 0.4411], ["C", 0.6667, 0.8333, 0.4411], ["C", 0.5, 1.0, 0.4411], ["C", 0.6667, 0.3333, 0.4411], ["C", 0.8333, 0.6667, 0.4411], ["C", 0.8333, 0.1667, 0.4411], ["Si", 1.0, 0.5, 0.3977], ["Si", 0.1667, 0.8333, 0.3977], ["Si", 0.0, 0.0, 0.3977], ["Si", 0.1667, 0.3333, 0.3977], ["Si", 0.3333, 0.6667, 0.3977], ["Si", 0.3333, 0.1667, 0.3977], ["Si", 0.5, 0.5, 0.3977], ["Si", 0.6667, 0.8333, 0.3977], ["Si", 0.5, 1.0, 0.3977], ["Si", 0.6667, 0.3333, 0.3977], ["Si", 0.8333, 0.6667, 0.3977], ["Si", 0.8333, 0.1667, 0.3977], ["C", 0.1667, 0.6667, 0.3832], ["C", 0.3333, 0.0, 0.3832], ["C", 0.1667, 0.1667, 0.3832], ["C", 0.3333, 0.5, 0.3832], ["C", 0.5, 0.8333, 0.3832], ["C", 0.5, 0.3333, 0.3832], ["C", 0.6667, 0.6667, 0.3832], ["C", 0.8333, 0.0, 0.3832], ["C", 0.6667, 0.1667, 0.3832], ["C", 0.8333, 0.5, 0.3832], ["C", 0.0, 0.8333, 0.3832], ["C", 0.0, 0.3333, 0.3832], ["H", 0.1667, 0.6667, 0.3587], ["H", 0.3333, 0.0, 0.3587], ["H", 0.1667, 0.1667, 0.3587], ["H", 0.3333, 0.5, 0.3587], ["H", 0.5, 0.8333, 0.3587], ["H", 0.5, 0.3333, 0.3587], ["H", 0.6667, 0.6667, 0.3587], ["H", 0.8333, 0.0, 0.3587], ["H", 0.6667, 0.1667, 0.3587], ["H", 0.8333, 0.5, 0.3587], ["H", 0.0, 0.8333, 0.3587], ["H", 0.0, 0.3333, 0.3587], ["Si", 0.9976, 0.5006, 0.0013], ["Si", 0.1645, 0.8354, 0.0009], ["Si", 0.9974, 0.9976, 0.0005], ["Si", 0.1711, 0.3319, 0.9979], ["Si", 0.3312, 0.6703, 0.9989], ["Si", 0.3377, 0.1701, 0.9985], ["Si", 0.5081, 0.5046, 0.0001], ["Si", 0.6687, 0.8426, 0.0003], ["Si", 0.503, 0.006, 0.9981], ["Si", 0.6662, 0.3344, 0.0004], ["Si", 0.8357, 0.6687, 0.9998], ["Si", 0.8359, 0.175, 0.0011], ["C", 0.1655, 0.6679, 0.0144], ["C", 0.3346, 0.0018, 0.0134], ["C", 0.1674, 0.1659, 0.0133], ["C", 0.3361, 0.5029, 0.0117], ["C", 0.4989, 0.8358, 0.0134], ["C", 0.5015, 0.336, 0.015], ["C", 0.6701, 0.6744, 0.014], ["C", 0.8356, 0.0065, 0.0145], ["C", 0.6678, 0.1695, 0.015], ["C", 0.8322, 0.5007, 0.015], ["C", 0.0, 0.8348, 0.0153], ["C", 0.0065, 0.3373, 0.0139], ["Si", 0.1664, 0.6668, 0.0578], ["Si", 0.3338, 0.0005, 0.0572], ["Si", 0.1668, 0.1663, 0.0572], ["Si", 0.3336, 0.5003, 0.0568], ["Si", 0.4995, 0.8337, 0.0572], ["Si", 0.5002, 0.3334, 0.0578], ["Si", 0.6673, 0.6682, 0.0575], ["Si", 0.8337, 0.0012, 0.0579], ["Si", 0.6664, 0.1669, 0.0579], ["Si", 0.8326, 0.4999, 0.058], ["Si", 1.0, 0.8335, 0.0581], ["Si", 0.0016, 0.3338, 0.0576], ["C", 0.1667, 0.5, 0.0721], ["C", 0.3333, 0.8333, 0.0721], ["C", 0.1667, 1.0, 0.0721], ["C", 0.3333, 0.3333, 0.0721], ["C", 0.5, 0.6667, 0.0721], ["C", 0.5, 0.1667, 0.0721], ["C", 0.6667, 0.5, 0.0721], ["C", 0.8333, 0.8333, 0.0721], ["C", 0.6667, 1.0, 0.0721], ["C", 0.8333, 0.3333, 0.0721], ["C", 0.0, 0.6667, 0.0721], ["C", 0.0, 0.1667, 0.0721], ["Si", 0.1667, 0.5, 0.1155], ["Si", 0.3333, 0.8333, 0.1155], ["Si", 0.1667, 1.0, 0.1155], ["Si", 0.3333, 0.3333, 0.1155], ["Si", 0.5, 0.6667, 0.1155], ["Si", 0.5, 0.1667, 0.1155], ["Si", 0.6667, 0.5, 0.1155], ["Si", 0.8333, 0.8333, 0.1155], ["Si", 0.6667, 1.0, 0.1155], ["Si", 0.8333, 0.3333, 0.1155], ["Si", 0.0, 0.6667, 0.1155], ["Si", 0.0, 0.1667, 0.1155], ["C", 0.1667, 0.6667, 0.13], ["C", 0.3333, 0.0, 0.13], ["C", 0.1667, 0.1667, 0.13], ["C", 0.3333, 0.5, 0.13], ["C", 0.5, 0.8333, 0.13], ["C", 0.5, 0.3333, 0.13], ["C", 0.6667, 0.6667, 0.13], ["C", 0.8333, 0.0, 0.13], ["C", 0.6667, 0.1667, 0.13], ["C", 0.8333, 0.5, 0.13], ["C", 0.0, 0.8333, 0.13], ["C", 0.0, 0.3333, 0.13], ["Si", 0.1667, 0.6667, 0.1733], ["Si", 0.3333, 0.0, 0.1733], ["Si", 0.1667, 0.1667, 0.1733], ["Si", 0.3333, 0.5, 0.1733], ["Si", 0.5, 0.8333, 0.1733], ["Si", 0.5, 0.3333, 0.1733], ["Si", 0.6667, 0.6667, 0.1733], ["Si", 0.8333, 0.0, 0.1733], ["Si", 0.6667, 0.1667, 0.1733], ["Si", 0.8333, 0.5, 0.1733], ["Si", 0.0, 0.8333, 0.1733], ["Si", 0.0, 0.3333, 0.1733], ["C", 1.0, 0.5, 0.1876], ["C", 0.1667, 0.8333, 0.1876], ["C", 0.0, 0.0, 0.1876], ["C", 0.1667, 0.3333, 0.1876], ["C", 0.3333, 0.6667, 0.1876], ["C", 0.3333, 0.1667, 0.1876], ["C", 0.5, 0.5, 0.1876], ["C", 0.6667, 0.8333, 0.1876], ["C", 0.5, 1.0, 0.1876], ["C", 0.6667, 0.3333, 0.1876], ["C", 0.8333, 0.6667, 0.1876], ["C", 0.8333, 0.1667, 0.1876], ["Si", 1.0, 0.5, 0.2311], ["Si", 0.1667, 0.8333, 0.2311], ["Si", 0.0, 0.0, 0.2311], ["Si", 0.1667, 0.3333, 0.2311], ["Si", 0.3333, 0.6667, 0.2311], ["Si", 0.3333, 0.1667, 0.2311], ["Si", 0.5, 0.5, 0.2311], ["Si", 0.6667, 0.8333, 0.2311], ["Si", 0.5, 1.0, 0.2311], ["Si", 0.6667, 0.3333, 0.2311], ["Si", 0.8333, 0.6667, 0.2311], ["Si", 0.8333, 0.1667, 0.2311], ["C", 0.1667, 0.6667, 0.2455], ["C", 0.3333, 0.0, 0.2455], ["C", 0.1667, 0.1667, 0.2455], ["C", 0.3333, 0.5, 0.2455], ["C", 0.5, 0.8333, 0.2455], ["C", 0.5, 0.3333, 0.2455], ["C", 0.6667, 0.6667, 0.2455], ["C", 0.8333, 0.0, 0.2455], ["C", 0.6667, 0.1667, 0.2455], ["C", 0.8333, 0.5, 0.2455], ["C", 0.0, 0.8333, 0.2455], ["C", 0.0, 0.3333, 0.2455], ["H", 0.1667, 0.6667, 0.2701], ["H", 0.3333, 0.0, 0.2701], ["H", 0.1667, 0.1667, 0.2701], ["H", 0.3333, 0.5, 0.2701], ["H", 0.5, 0.8333, 0.2701], ["H", 0.5, 0.3333, 0.2701], ["H", 0.6667, 0.6667, 0.2701], ["H", 0.8333, 0.0, 0.2701], ["H", 0.6667, 0.1667, 0.2701], ["H", 0.8333, 0.5, 0.2701], ["H", 0.0, 0.8333, 0.2701], ["H", 0.0, 0.3333, 0.2701], ["N", 0.8317, 0.6201, 0.7749], ["N", 0.3551, 0.2426, 0.8616], ["Be", 0.465, 0.7689, 0.7826], ["N", 0.1669, 0.1765, 0.9079], ["O", 0.5941, 0.7944, 0.7606], ["Be", 0.202, 0.7297, 0.9465], ["Be", 0.8833, 0.6881, 0.7357], ["N", 0.3111, 0.1611, 0.6698], ["O", 0.5182, 0.3873, 0.9124], ["N", 0.875, 0.539, 0.7185], ["O", 0.2002, 0.351, 0.7559], ["Be", 0.8655, 0.174, 0.9002], ["Be", 0.443, 0.3943, 0.8404], ["N", 0.0012, 0.8403, 0.9073], ["O", 0.3633, 0.6925, 0.8626], ["Be", 0.3378, 0.5295, 0.8744], ["Be", 0.9292, 0.8254, 0.6848], ["Be", 0.3825, 0.1607, 0.7331], ["Be", 0.4971, 0.0044, 0.705], ["Be", 0.1952, 0.5892, 0.6828], ["Be", 0.5969, 0.6611, 0.7507], ["O", 0.8153, 0.3708, 0.7723], ["Be", 0.9885, 0.2844, 0.6816], ["Be", 0.3598, 0.4592, 0.7841], ["N", 0.6992, 0.3427, 0.6704], ["Be", 0.9606, 0.1769, 0.8344], ["Be", 0.5554, 0.9005, 0.9436], ["Be", 0.8719, 0.5404, 0.9453], ["N", 0.4106, 0.0925, 0.9031], ["Be", 0.8374, 0.9724, 0.9455], ["Be", 0.3337, 0.719, 0.7303], ["O", 0.218, 0.854, 0.8637], ["Be", 0.156, 0.9047, 0.8349], ["O", 0.1742, 0.8545, 0.6678], ["O", 0.1451, 0.8223, 0.9629], ["O", 0.8921, 0.2364, 0.8598], ["O", 0.3472, 0.9979, 0.7193], ["Be", 0.6358, 0.8882, 0.7316], ["O", 0.6549, 0.1565, 0.713], ["O", 0.0776, 0.5438, 0.864], ["Be", 0.7742, 0.2757, 0.8434], ["N", 0.3277, 0.5922, 0.7997], ["N", 0.022, 0.3574, 0.9116], ["Be", 0.4115, 0.0801, 0.9407], ["Be", 0.0733, 0.2537, 0.7786], ["O", 0.6634, 0.6774, 0.9134], ["O", 0.9258, 0.8376, 0.7206], ["Be", 0.4974, 0.8173, 0.6777], ["Be", 0.4023, 0.6999, 0.8282], ["O", 0.8522, 0.4557, 0.8302], ["O", 0.3417, 0.6815, 0.6655], ["N", 0.8414, 0.6666, 0.9605], ["O", 0.5053, 0.4847, 0.6672], ["Be", 0.1752, 0.3574, 0.921], ["Be", 0.1416, 0.1456, 0.6804], ["Be", 0.6493, 0.6531, 0.6826], ["Be", 0.9595, 0.3451, 0.9453], ["N", 0.9926, 0.8377, 0.8221], ["N", 0.8476, 0.007, 0.9097], ["Be", 0.7831, 0.9867, 0.6815], ["O", 0.9737, 0.9716, 0.9626], ["N", 0.1876, 0.575, 0.7194], ["O", 0.3256, 0.7826, 0.7628], ["Be", 0.8074, 0.1594, 0.7308], ["O", 0.6786, 0.8749, 0.9624], ["Be", 0.9766, 0.9787, 0.8265], ["Be", 0.5815, 0.2667, 0.8305], ["O", 0.1729, 0.3121, 0.9598], ["O", 0.6603, 0.3249, 0.9619], ["Be", 0.2062, 0.4013, 0.8228], ["O", 0.3175, 0.347, 0.8124], ["Be", 0.2636, 0.1804, 0.8295], ["Be", 0.8516, 0.0488, 0.7823], ["O", 0.3362, 0.5171, 0.9115], ["Be", 0.1923, 0.237, 0.8708], ["Be", 0.1352, 0.4121, 0.7316], ["O", 0.9896, 0.9833, 0.6661], ["O", 0.7717, 0.1149, 0.7659], ["O", 0.6167, 0.6163, 0.7189], ["N", 0.816, 0.6671, 0.669], ["O", 0.9689, 0.3161, 0.7178], ["O", 0.2587, 0.043, 0.8154], ["Be", 0.4996, 0.2853, 0.8845], ["Be", 0.8072, 0.5218, 0.6846], ["O", 0.7943, 0.9987, 0.7184], ["Be", 0.8158, 0.4835, 0.7518], ["N", 0.1896, 0.6967, 0.9111], ["Be", 0.999, 0.4933, 0.7144], ["Be", 0.7555, 0.3614, 0.8987], ["N", 0.4994, 0.3129, 0.7184], ["O", 0.6856, 0.7018, 0.8188], ["Be", 0.1697, 0.1846, 0.7457], ["Be", 0.5089, 0.5263, 0.9036], ["N", 0.6461, 0.1695, 0.8166], ["Be", 0.6861, 0.8544, 0.827], ["Be", 0.0458, 0.3784, 0.8736], ["Be", 0.9871, 0.8205, 0.9454], ["O", 0.4983, 0.9827, 0.6672], ["N", 0.8328, 0.1532, 0.6673], ["N", 0.8694, 0.5225, 0.9089], ["Be", 0.6846, 0.6276, 0.9451], ["N", 0.5198, 0.0234, 0.9584], ["Be", 0.8367, 0.7236, 0.8322], ["Be", 0.2961, 0.1494, 0.8942], ["Be", 0.7343, 0.2154, 0.7849], ["O", 0.8386, 0.0004, 0.8172], ["O", 0.5201, 0.9854, 0.8658], ["N", 0.651, 0.3028, 0.8678], ["N", 0.6533, 0.8212, 0.6689], ["Be", 0.0287, 0.5317, 0.9038], ["O", 0.5402, 0.5042, 0.963], ["O", 0.1341, 0.8662, 0.7673], ["Be", 0.371, 0.9716, 0.8769], ["Be", 0.1294, 0.81, 0.898], ["Be", 0.5651, 0.0098, 0.8299], ["Be", 0.6586, 0.5579, 0.7951], ["Be", 0.9534, 0.9972, 0.7283], ["Be", 0.5821, 0.1363, 0.8884], ["Be", 0.6785, 0.1811, 0.9483], ["O", 0.079, 0.1224, 0.8438], ["Be", 0.5077, 0.3474, 0.9471], ["Be", 0.8648, 0.6684, 0.8957], ["O", 0.8364, 0.1986, 0.9631], ["O", 0.4852, 0.531, 0.8641], ["N", 0.3536, 0.184, 0.9591], ["Be", 0.722, 0.2033, 0.679], ["O", 0.7778, 0.6308, 0.8623], ["O", 0.5221, 0.513, 0.769], ["O", 0.1958, 0.3906, 0.8604], ["Be", 0.9949, 0.7628, 0.7884], ["Be", 0.2748, 0.9994, 0.6842], ["O", 0.5966, 0.4228, 0.8223], ["Be", 0.7283, 0.4691, 0.8494], ["O", 0.0022, 0.089, 0.7673], ["Be", 0.2596, 0.8786, 0.7487], ["Be", 0.0168, 0.5454, 0.8331], ["Be", 0.63, 0.2956, 0.7055], ["O", 0.5316, 0.8545, 0.8156], ["Be", 0.2203, 0.1991, 0.9434], ["Be", 0.2182, 0.6914, 0.874], ["O", 0.7181, 0.1992, 0.9121], ["Be", 0.2162, 0.6441, 0.7864], ["O", 0.1319, 0.2911, 0.6667], ["O", 0.0451, 0.3012, 0.8089], ["Be", 0.4432, 0.3242, 0.6837], ["O", 0.4975, 0.8138, 0.914], ["Be", 0.5134, 0.8325, 0.8781], ["Be", 0.0054, 0.0061, 0.9061], ["Be", 0.7219, 0.8413, 0.899], ["O", 0.0704, 0.6114, 0.8006], ["O", 0.1004, 0.1251, 0.7145], ["O", 0.4859, 0.8472, 0.7141], ["O", 0.0396, 0.4907, 0.667], ["Be", 0.8846, 0.5045, 0.7946], ["O", 0.3139, 0.6845, 0.9612], ["O", 0.6545, 0.8189, 0.8648], ["Be", 0.2138, 0.0215, 0.7817], ["Be", 0.5406, 0.4618, 0.734], ["Be", 0.3449, 0.6687, 0.9229], ["O", 0.9792, 0.4886, 0.9631], ["O", 0.2833, 0.1477, 0.7591], ["Be", 0.6373, 0.6602, 0.8557]]}, "definitions": "The barrier for holes is the channel's valence edge less the insulator's, and that for electrons is the insulator's conduction edge less the channel's. By our own rule, the glass's valence edge passes over one filled level for every 20 anions, which in oxides usually puts it 0.2 to 0.7 eV under the highest, and with nitrogen can put it further. Its conduction edge passes over up to as many empty levels that are spread over fewer than ten atoms.", "run_times": ["r²SCAN and HSE06 on the channel's crystal (8 atoms): 8 s on 16 vCPUs (Intel Xeon).", "melt, quench and vibrations of the glass with PET-MAD, 6 runs (161 atoms): 1,662 to 3,516 s each on 4 vCPUs (AMD EPYC, Intel Xeon).", "r²SCAN relaxation of the glass in the DFT code, 6 runs (161 atoms): 75 to 212 s each on 16 vCPUs (AMD EPYC).", "levels of the glass in the DFT code, once with HSE06 and twice with dielectric-dependent PBE0, 6 runs (161 atoms): 147 to 275 s each on 16 vCPUs (AMD EPYC).", "melt and quench of the insulator on the channel with PET-MAD, 10 runs (330 atoms): 1,388 to 2,759 s each on 16 vCPUs (AMD EPYC).", "r²SCAN relaxation of the stack in the DFT code, 10 runs (426 atoms): 173 to 332 s each on 16 vCPUs (Intel Xeon)."]}